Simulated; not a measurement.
{"formula": "YMn2Ge2", "space_group": "I4/mmm", "property": "relaxed structure and formation energy", "method": {"name": "r²SCAN", "program": "dft", "known_error": "On magnetic metals in our tests, it missed measured formation enthalpies by 0.08 eV per atom and volumes by 2% on average. Its competing phases and elements may have used one too. Put on one zero, their energies agreed within 0.13 meV per atom in nine of ten, but about one magnetic run in fifty ended in another state."}, "notes": ["A learned potential took the relaxation's first steps, and DFT finished it. No distortion of lower symmetry was looked for, except any that an order of spins or orbitals brings, so the crystal may be unstable against one.", "The hull is built from a list of measured and predicted phases of these elements, in the same method. Most of those were relaxed by a learned potential and then loosely by DFT, which in a few left the potential's cell as it was.", "In our tests the cohesive energies of 22 transition metals missed by 0.4 eV per atom on average, and a compound carries its elements' errors in proportion.", "The states at the Fermi level are averaged over about 0.1 eV.", "Our list of phases has no other structure of this formula, so none was compared.", "r²SCAN can give a metal moments that are too large, or that the real one lacks, and can choose the wrong order.", "r²SCAN's large moments on Mn made several metals' volumes over 5% too large in our tests."], "caution": "Some of these results are doubtful; see the notes after them.", "structure": {"cell": {"a": 4.079, "c": 10.883}, "sites": [["Y", "2a", 0, 0, 0], ["Mn", "4d", 0, 0.5, 0.25], ["Ge", "4e", 0, 0, 0.3843]], "relaxed_in": "r²SCAN", "before_relaxation": {"source": "a calculated one from the Materials Project", "space_group": "I4/mmm", "cell": {"a": 4.08, "c": 10.975}, "sites": [["Y", "2a", 0, 0, 0], ["Mn", "4d", 0, 0.5, 0.25], ["Ge", "4e", 0, 0, 0.3869]]}}, "values": {"formation_energy_eV_per_atom": -0.588, "energy_above_hull_meV_per_atom": 0, "cohesive_energy_eV_per_atom": 4.26, "band_gap_eV": 0.0, "states_at_fermi_level_per_eV_per_atom": 0.48, "unenhanced_sommerfeld_coefficient_mJ_per_K2_per_mol_of_atoms": 1.14, "density_g_per_cm3": 6.31, "volume_Å3_per_atom": 18.1, "magnetic_order": "antiferromagnetic", "kind_of_order_is_decided_in_this_method": true, "net_moment_μB_per_formula_unit": 0.0, "dimensions_of_bonding": 3, "is_polar": false, "nearest_neighbours_Å": {"Mn–Ge": 2.51, "Y–Ge": 3.15}, "neighbours": {"Y": "8 Ge at 3.15 Å and 8 Mn at 3.40 Å", "Mn": "4 Ge at 2.51 Å, 4 Mn at 2.88 Å and 4 Y at 3.40 Å", "Ge": "4 Mn at 2.51 Å, 1 Ge at 2.52 Å and 4 Y at 3.15 Å"}, "lowest_mixture_of_other_formulas": [{"formula": "YMnGe", "space_group": "P4/nmm", "share_of_atoms": 0.36, "formation_energy_eV_per_atom": -0.716, "structure_is_by_analogy": true}, {"formula": "Mn5Ge3", "space_group": "P6_3/mcm", "share_of_atoms": 0.32, "formation_energy_eV_per_atom": -0.193, "structure_is_from": "the Materials Project"}, {"formula": "YMnGe2", "space_group": "Cmmm", "share_of_atoms": 0.32, "formation_energy_eV_per_atom": -0.595, "structure_is_by_analogy": true}], "energy_above_that_mixture_meV_per_atom": -78}, "measured": ["Measured: density 6.63 g/cm³ (ThCr2Si2 type, powder, 293 K, from lattice constants, neutron diffraction)."], "notes_on_the_results": {"notes": ["The formation energy is relative to hcp Y (ferromagnetic in r²SCAN, unlike the real metal; the moments lower it by about 40 meV per atom), antiferromagnetic δ-Mn (lower in r²SCAN than its usual form) and diamond Ge.", "The YMnGe in the mixture lies 12 meV per atom below a measured form, which is in space group Pnma (COD 1533963).", "The relaxed crystal is itself among the listed phases, one from the Materials Project, and the Materials Project or the COD lists a sample in its space group.", "In its magnetic order, a distortion shifts atoms by up to 0.03 Å, which is averaged out in the structure that is given."]}, "run_times": {"relaxation_and_ground_state": ["r²SCAN single point, 10 runs (spin-polarised): from 9 s (5 atoms, 128 k-points) to 25 s (10 atoms, 256 k-points, light settings) on 4 vCPUs (AMD EPYC), summing to 2.7 min.", "r²SCAN single point, 6 runs (spin-polarised): from 12 s (20 atoms, 128 k-points, light settings) to 27 s (20 atoms, 288 k-points) on 16 vCPUs (AMD EPYC), summing to 94 s.", "r²SCAN relaxation, 2 runs (5 atoms, spin-polarised): 24 s (400 k-points, 5 steps) and 37 s (512 k-points, 9 steps) on 4 vCPUs (AMD EPYC).", "r²SCAN relaxation, 4 runs (spin-polarised): from 15 s (10 atoms, 196 k-points, 6 steps) to 29 s (20 atoms, 98 k-points, 6 steps) on 16 vCPUs (AMD EPYC), summing to 76 s.", "r²SCAN single point with band energies (20 atoms, 288 k-points, bands at 77 k-points, spin-polarised): 39 s on 16 vCPUs (AMD EPYC).", "Together these used 71 vCPU-minutes."]}}